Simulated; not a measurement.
{"formula": "V2Rh5Ge", "space_group": "Pbam", "property": "relaxed structure and formation energy", "method": {"name": "r²SCAN", "program": "dft", "known_error": "On magnetic metals in our tests, it missed measured formation enthalpies by 0.08 eV per atom and volumes by 2% on average. Its competing phases and elements may have used any of our builds. Put on one zero, their energies agreed within 0.13 meV per atom in nine of ten, but about one magnetic run in fifty ended in another state."}, "notes": ["A learned potential took the relaxation's first steps, and DFT finished it. No distortion of lower symmetry was looked for, except any that an order of spins or orbitals brings, so the crystal may be unstable against one.", "The hull is built from a list of measured and predicted phases of these elements, in the same method. Most of those were relaxed by a learned potential and then loosely by DFT, which in a few left the potential's cell as it was.", "In our tests the cohesive energies of 22 transition metals missed by 0.4 eV per atom on average, and a compound carries its elements' errors in proportion.", "The states at the Fermi level are averaged over about 0.1 eV.", "A label such as Rh1 counts that element's sites, in the structure's order.", "The formation energy is relative to bcc V, fcc Rh and diamond Ge.", "Our list of phases has no other structure of this formula, so none was compared.", "r²SCAN can give a metal moments that are too large, or that the real one lacks, and can choose the wrong order."], "structure": {"cell": {"a": 5.348, "b": 10.474, "c": 3.891}, "sites": [["V", "4g", 0.1775, 0.1423, 0], ["Rh", "2b", 0, 0, 0.5], ["Rh", "4g", 0.1941, 0.3907, 0], ["Rh", "4h", 0.0651, 0.7439, 0.5], ["Ge", "2d", 0, 0.5, 0.5]], "relaxed_in": "r²SCAN", "before_relaxation": {"source": "a calculated one from the Alexandria database", "space_group": "Pbam", "cell": {"a": 5.387, "b": 10.543, "c": 3.931}, "sites": [["V", "4g", 0.177, 0.1428, 0], ["Rh", "2b", 0, 0, 0.5], ["Rh", "4g", 0.1962, 0.3903, 0], ["Rh", "4h", 0.0651, 0.7436, 0.5], ["Ge", "2d", 0, 0.5, 0.5]]}}, "values": {"formation_energy_eV_per_atom": -0.486, "energy_above_hull_meV_per_atom": 0, "cohesive_energy_eV_per_atom": 5.54, "band_gap_eV": 0.0, "states_at_fermi_level_per_eV_per_atom": 0.87, "unenhanced_sommerfeld_coefficient_mJ_per_K2_per_mol_of_atoms": 2.04, "density_g_per_cm3": 10.5, "volume_Å3_per_atom": 13.62, "magnetic_order": "antiferromagnetic", "kind_of_order_is_decided_in_this_method": true, "net_moment_μB_per_formula_unit": 0.0, "dimensions_of_bonding": 3, "is_polar": false, "nearest_neighbours_Å": {"Rh–Ge": 2.48, "V–Rh": 2.6}, "neighbours": {"V": "10 Rh at 2.60 to 2.78 Å and 2 Ge at 3.00 Å [cuboctahedron]", "Rh1": "4 V at 2.63 Å, 2 Ge at 2.67 Å and 6 Rh (2 at 2.71 and 4 at 2.79 Å) [cuboctahedron]", "Rh2": "2 Ge at 2.48 Å, 4 V at 2.60 to 2.78 Å and 7 Rh (2 at 2.77, 4 at 2.79 and 1 at 3.09 Å)", "Rh3": "1 Ge at 2.58 Å, 4 V (2 at 2.61 and 2 at 2.63 Å) and 7 Rh at 2.68 to 2.79 Å [cuboctahedron]", "Ge": "8 Rh (4 at 2.48, 2 at 2.58 and 2 at 2.67 Å) and 4 V at 3.00 Å [distorted cuboctahedron]"}, "shortest_distances_of_other_pairs_Å": {"V–V": 3.5, "Ge–Ge": 3.89}, "lowest_mixture_of_other_formulas": [{"formula": "VRh3", "space_group": "P6_3/mmc", "share_of_atoms": 0.5, "formation_energy_eV_per_atom": -0.424, "structure_is_from": "the Materials Project"}, {"formula": "Rh2VGe", "space_group": "I4/mmm", "share_of_atoms": 0.5, "formation_energy_eV_per_atom": -0.535, "structure_is_by_analogy": true}], "energy_above_that_mixture_meV_per_atom": -7}, "notes_on_the_results": {"notes": ["The VRh₃ in the mixture lies 9 meV per atom below a measured form, which is in space group Pm-3m (COD 1523066).", "The relaxed crystal is itself among the listed phases, one from Alexandria."]}, "run_times": {"relaxation_and_ground_state": ["The learned potential PET-OMat, first guess at the structure, which DFT may not use (16 atoms): 11 s on 4 vCPUs (AMD EPYC).", "r²SCAN single point, 8 runs: from 15 s (16 atoms, 168 k-points, light settings) to 2.4 min (32 atoms, 210 k-points, spin-polarised) on 4 vCPUs, summing to 8.9 min.", "r²SCAN single point, 15 runs (spin-polarised): from 15 s (16 atoms, 168 k-points, light settings) to 79 s (32 atoms, 216 k-points) on 16 vCPUs, summing to 8.6 min.", "r²SCAN relaxation, 2 runs (spin-polarised, 6 steps): 38 s (16 atoms, 180 k-points) and 84 s (32 atoms, 120 k-points) on 16 vCPUs.", "r²SCAN single point with band energies (32 atoms, 210 k-points, bands at 126 k-points, spin-polarised): 2.1 min on 16 vCPUs (AMD EPYC).", "Together these used 4.0 vCPU-hours."]}}